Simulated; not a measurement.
{"formula": "NiPtAl2", "space_group": "P4/mmm", "property": "optical response and colour of a metal", "method": {"name": "r²SCAN", "program": "dft", "known_error": "In our tests on 21 metals, its reflectance near 633 nm missed the measured one by 4 percentage points in the median, but by 19 to 28 in copper, TiN and AuAl₂, and in an earlier test by 38 in VN."}, "notes": ["The spectrum is that of independent particles, without local fields or spin–orbit coupling. The free electrons' damping isn't calculated, but taken as 0.1 eV. The transitions between bands are smeared by 0.1 eV, and their lifetimes, which would smooth peaks and dips, are left out.", "A reflectance is a flat surface's at normal incidence, and the colour is that of its mirror reflection in daylight. They and ε are means over polarisations. The film is free-standing and has that mean ε, and the sunlight is AM1.5G. The sphere is far smaller than the wavelength, and a value for a range is a mean over photon energy. The dip is the lowest clear local minimum from 390 to 750 nm, and its place is only rough.", "The lowest plasmon is taken as the first energy at which ε₁ rises through zero with an ε₂ under 2, or under 5 if that zero is sharp. The strongest peak of energy loss can lie far higher. Over 8 eV ε₁ often grazes zero, so the plasmon can be many eV wide, and another zero could have counted. Its energy hasn't been tested against measurement."], "caution": "The crystal's structure or ground state is in some doubt; see the notes after the results.", "structure": {"cell": {"a": 4.067, "c": 3.193}, "sites": [["Ni", "1a", 0, 0, 0], ["Pt", "1c", 0.5, 0.5, 0], ["Al", "2e", 0, 0.5, 0.5]], "relaxed_in": "r²SCAN", "starting_structure": "a calculated one from the Alexandria database"}, "values": {"unscreened_plasma_energy_of_free_electrons_eV": 7.05, "least_unscreened_plasma_energy_over_polarisations_eV": 6.73, "polarisation_of_plasmon_and_onset": "along c", "lowest_plasmon_eV": 20.0, "interband_onset_eV": null, "reflectance_percent": {"450 nm": 45, "550 nm": 52, "633 nm": 46, "650 nm": 43}, "permittivity_at_633_nm": {"ε1": 3.1, "ε2": 17}, "dip_in_reflectance": {"wavelength_nm": 700, "reflectance_percent": 39}, "interband_ε2": {"0.5 eV": 46, "0.75 eV": 12, "1 eV": 5.1, "1.25 eV": 4.1, "1.5 eV": 4.6, "2 eV": 18, "3 eV": 11, "5 eV": 6.7}, "colour_CIELAB": {"L*": 76, "a*": -4, "b*": 6, "C*": 7}, "sunlight_absorbed_by_an_opaque_piece_percent": 36, "daylight_through_a_10_nm_film_percent": 30, "width_of_hyperbolic_range_eV": 0.0, "absorption_of_a_small_sphere_in_water_um2_per_um3": {"400 to 700 nm": 19, "700 to 1350 nm": 9.3}, "mean_interband_ε2_from_800_to_2500_nm": 10}, "ground_state": {"method": "r²SCAN", "program": "dft", "energy_above_hull_meV_per_atom": 73, "magnetic_order": "none"}, "notes_on_the_results": {"notes": ["The free electrons' plasma energy is 7.05 eV (6.7 across c and 7.7 along c). The plasmon is given for light polarised along c, where the crystal conducts best. That polarisation's ε₁ first rises through zero at 1.72 eV, but with an ε₂ of 10 that is too damped to count as a plasmon. The lowest zero that is sharp, or has little loss, is the plasmon at 20.00 eV.", "Up to 8 eV, the mean ε₂ of the transitions between bands has local peaks of 18 at 2.1 eV and 8.8 at 6.1 eV. For light polarised along c, the ε₂ of the transitions between bands is already over 1 at 0.3 eV, the lowest energy that is looked at, so no onset is given. A clear window, in which it stays under 1 just above the plasmon, is looked for only where the plasmon lies under 5 eV.", "At 633 nm, by axis, ε is 2.7 + 12i across c and 3.7 + 27i along c. Depending on the polarisation, it reflects 41% across c and 57% along c, a contrast of 16 points.", "Between 0.5 and 5 eV, a small sphere of it in water absorbs with its most prominent peak at 1.62 eV, where its cross-section for each volume is 25 μm² per μm³ and ε is −3.4 + 6.6i for the polarisation that absorbs most. By 5 eV that cross-section has risen further, to 54. The sphere's plasmon needs ε₁ near −3.5 and a small ε₂.", "From 6.08 eV to 7.72 eV, ε₁ is negative for one polarisation and positive for another, and that is the widest of several such stretches. But to count as hyperbolic it has to be larger in size than ε₂ in both, and no such range is 0.05 eV wide. Within that stretch it comes nearest at 6.76 eV, where ε is 0.98 + 7.0i across c and −0.98 + 6.5i along c.", "The remaining notes are on the crystal's structure and ground state.", "Another structure of this formula, one from Alexandria in space group Fm-3m, lies 34 meV per atom below the crystal."]}, "run_times": {"this_property": ["r²SCAN single point with independent-particle optics (4 atoms, 1,134 k-points, 567-point k-mesh for the optics, 50 bands, k·p interpolation between the k-points): 70 s on 4 vCPUs (Intel Xeon)."]}}